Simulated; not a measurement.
{"formula": "Y3Pd7Ag2", "space_group": "R-3m", "property": "optical response and colour of a metal", "method": {"name": "r²SCAN", "program": "dft", "known_error": "In our tests on 21 metals, its reflectance near 633 nm missed the measured one by 4 percentage points in the median, but by 19 to 28 in copper, TiN and AuAl₂, and in an earlier test by 38 in VN."}, "notes": ["The spectrum is that of independent particles, without local fields or spin–orbit coupling. The free electrons' damping isn't calculated, but taken as 0.1 eV. The transitions between bands are smeared by 0.1 eV, and their lifetimes, which would smooth peaks and dips, are left out.", "A reflectance is a flat surface's at normal incidence, and the colour is that of its mirror reflection in daylight. They and ε are means over polarisations. The film is free-standing and has that mean ε, and the sunlight is AM1.5G. The sphere is far smaller than the wavelength, and a value for a range is a mean over photon energy.", "The lowest plasmon is taken as the first energy at which ε₁ rises through zero with an ε₂ under 2, or under 5 if that zero is sharp. The strongest peak of energy loss can lie far higher. Over 8 eV ε₁ often grazes zero, so the plasmon can be many eV wide, and another zero could have counted. Its energy hasn't been tested against measurement."], "values": {"unscreened_plasma_energy_of_free_electrons_eV": 3.06, "least_unscreened_plasma_energy_over_polarisations_eV": 2.91, "polarisation_of_plasmon_and_onset": "along c", "lowest_plasmon_eV": 8.44, "interband_onset_eV": null, "reflectance_percent": {"450 nm": 59, "550 nm": 59, "633 nm": 60, "650 nm": 60}, "permittivity_at_633_nm": {"ε1": -4.7, "ε2": 21}, "interband_ε2": {"0.5 eV": 87, "0.75 eV": 57, "1 eV": 43, "1.25 eV": 34, "1.5 eV": 29, "2 eV": 20, "3 eV": 10, "5 eV": 5.7}, "plasmonic_quality_−ε1/ε2_at_633_nm": 0.23, "colour_CIELAB": {"L*": 81, "a*": 0, "b*": 0, "C*": 0}, "sunlight_absorbed_by_an_opaque_piece_percent": 38, "daylight_through_a_10_nm_film_percent": 23, "width_of_hyperbolic_range_eV": 0.0, "absorption_of_a_small_sphere_in_water_um2_per_um3": {"400 to 700 nm": 18, "700 to 1350 nm": 4.6}, "mean_interband_ε2_from_800_to_2500_nm": 48}, "structure": {"cell": {"a": 5.41, "c": 26.435}, "sites": [["Y", "3a", 0, 0, 0], ["Y", "6c", 0, 0, 0.1382], ["Pd", "3b", 0, 0, 0.5], ["Pd", "18h", 0.1645, 0.8355, 0.2474], ["Ag", "6c", 0, 0, 0.3338]], "relaxed_in": "r²SCAN", "starting_structure": "a guess, made by putting other elements into a known structure and scaling its cell"}, "ground_state": {"method": "r²SCAN", "program": "dft", "energy_above_hull_meV_per_atom": 153, "magnetic_order": "none"}, "notes_on_the_results": {"notes": ["The free electrons' plasma energy is 3.06 eV (2.9 across c and 3.3 along c). The plasmon is given for light polarised along c, where the crystal conducts best. With the transitions between bands, the lowest plasmon lies at 8.44 eV, where that polarisation's ε₁ rises through zero and ε₂, with the free electrons' part, is 1.1.", "For light polarised along c, the ε₂ of the transitions between bands is already over 1 at 0.3 eV, the lowest energy that is looked at, so no onset is given. A clear window, in which it stays under 1 just above the plasmon, is looked for only where the plasmon lies under 5 eV.", "At 633 nm, by axis, ε is −0.59 + 22i across c and −13 + 18i along c. Depending on the polarisation, it reflects 56% across c and 69% along c, a contrast of 13 points.", "The absorption of a small sphere of it in water has no strong, clear peak between 0.5 and 5 eV, but rises to 87 μm² per μm³ by 5 eV. The sphere's plasmon needs ε₁ near −3.5 and a small ε₂.", "From 0.36 eV to 0.54 eV, ε₁ is negative for one polarisation and positive for another. But to count as hyperbolic it has to be larger in size than ε₂ in both, and no such range is 0.05 eV wide. Within that stretch it comes nearest at 0.44 eV, where ε is 12 + 96i across c and −20 + 95i along c."]}, "run_times": {"this_property": ["r²SCAN single point with independent-particle optics (12 atoms, 256 k-points, 215 bands, k·p interpolation between the k-points): 2.5 min on 4 vCPUs (AMD EPYC)."]}}